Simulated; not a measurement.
{"formula": "CsInCl4", "space_group": "I4_1/a", "property": "relaxed structure and formation energy", "method": {"name": "r²SCAN+rVV10", "program": "dft"}, "notes": ["A learned potential took the relaxation's first steps, and DFT finished it. No distortion of lower symmetry was looked for, except any that an order of spins or orbitals brings, so the crystal may be unstable against one.", "The hull is built from a list of measured and predicted phases of these elements, in the same method. Most of those were relaxed by a learned potential and then loosely by DFT, which in a few left the potential's cell as it was.", "The formation energy is relative to bcc Cs, fcc In and Cl₂ molecules.", "The gap of a halide in r²SCAN+rVV10 is typically 25 to 35% too narrow, by our tests."], "values": {"formation_energy_eV_per_atom": -1.771, "energy_above_hull_meV_per_atom": 64, "cohesive_energy_eV_per_atom": 3.22, "band_gap_eV": 4.4, "gap_is_direct": true, "least_direct_gap_eV": 4.4, "density_g_per_cm3": 3.12, "volume_Å3_per_atom": 34.54, "magnetic_order": "none", "dimensions_of_bonding": 3, "is_polar": false, "nearest_neighbours_Å": {"In–Cl": 2.38, "Cs–Cl": 3.47}, "neighbours": {"Cs": "8 Cl (4 at 3.47 and 4 at 3.48 Å) [CsCl₈ triangular dodecahedron]", "In": "4 Cl at 2.38 Å [InCl₄ tetrahedron]", "Cl": "1 In at 2.38 Å and 2 Cs at 3.47 and 3.48 Å"}, "lowest_mixture_of_other_formulas": [{"formula": "Cs3In2Cl9", "space_group": "R-3c", "share_of_atoms": 0.778, "formation_energy_eV_per_atom": -1.942, "structure_is_from": "the Materials Project"}, {"formula": "InCl3", "space_group": "C2/m", "share_of_atoms": 0.222, "formation_energy_eV_per_atom": -1.461, "structure_is_by_analogy": true}], "energy_above_that_mixture_meV_per_atom": 64}, "structure": {"origin_choice": 2, "cell": {"a": 7.247, "c": 15.784}, "sites": [["Cs", "4a", 0, 0.25, 0.125], ["In", "4b", 0, 0.25, 0.625], ["Cl", "16f", 0.1527, 0.0249, 0.7095]], "relaxed_in": "r²SCAN+rVV10", "before_relaxation": {"source": "a calculated one from the Open Quantum Materials Database", "space_group": "I4_1/a", "origin_choice": 2, "cell": {"a": 7.269, "c": 16.923}, "sites": [["Cs", "4a", 0, 0.25, 0.125], ["In", "4b", 0, 0.25, 0.625], ["Cl", "16f", 0.1321, 0.0107, 0.7042]]}}, "notes_on_the_results": {"notes": ["Another structure of this formula, one built by analogy with a form of CsInI₄, in space group P2_1/c, lies 9 meV per atom below the crystal. That structure has a formation energy of −1.781 eV per atom and 31.3 Å³ per atom, and is listed with 24 atoms in its primitive cell. On its own mesh of k-points, that structure's gap is 4.0 eV in r²SCAN+rVV10.", "No moments survive from a start with parallel spins.", "The band gap is direct, at Γ."], "on_the_method": {"known_error": "On compounds with a large volume per atom in our tests, it missed measured formation enthalpies by 0.06 eV per atom and volumes by 1.7% on average. Its competing phases and elements may have used any of our builds. Put on one zero, their energies agreed within 0.13 meV per atom in nine of ten, but about one magnetic run in fifty ended in another state."}}, "run_times": {"relaxation_and_ground_state": ["The learned potential PET-MAD, first guess at the structure, which DFT may not use (12 atoms): 10 s on 4 vCPUs (AMD EPYC).", "r²SCAN+rVV10 single point, 2 runs (12 atoms): 12 s (32 k-points, spin-polarised) and 17 s (5×5×5 k-mesh) on 4 vCPUs (AMD EPYC).", "r²SCAN+rVV10 relaxation, 2 runs (12 atoms, 32 k-points): 6 s (2 steps) and 9 s (7 steps) on 16 vCPUs (AMD EPYC).", "r²SCAN+rVV10 single point with band energies (12 atoms, 32 k-points, bands at 24 k-points): 6 s on 16 vCPUs (AMD EPYC).", "r²SCAN+rVV10 single point with band energies (12 atoms, 32 k-points, bands at 3 k-points): 9 s on 4 vCPUs (AMD EPYC).", "Together these used 8.8 vCPU-minutes."]}}